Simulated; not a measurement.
{"formula": "AgSbTeSe", "space_group": "Cm", "property": "Bader charges", "method": {"name": "r²SCAN+rVV10, with Bader's analysis of the density", "program": "our DFT code", "known_error": "In our tests on over 100 crystals, our DFT code's and VASP's mean charges of an element differed by 0.01 e in the median, and by about 0.3 e at most, in perchlorates, where our DFT code's match a calculation with all the electrons."}, "notes": ["A Bader charge is not an oxidation state: in a salt it's usually smaller, and in an alloy it also counts how the atoms share the space.", "Our own script averages the atoms' charges, and gives any maximum of the density on a bond between two like atoms of a non-metal or metalloid to those atoms.", "Electrons between the atoms, as in an electride, count as an atom's unless the density has a maximum there.", "The values leave out spin–orbit coupling.", "The remaining notes are on the crystal's structure and ground state.", "r²SCAN+rVV10 puts Cu's and Ag's filled d levels too high, so such a compound's gap is typically 0.6 to 1.1 eV too narrow, and can close."], "caution": "The crystal's structure or ground state is in some doubt; see the notes after the results.", "structure": {"cell": {"a": 6.103, "b": 6.004, "c": 5.957, "beta": 90.73}, "sites": [["Ag", "2a", 0, 0, 0], ["Sb", "2a", 0.4381, 0, 0.4633], ["Te", "2a", 0.909, 0, 0.5341], ["Se", "2a", 0.4416, 0, 0.0413]], "relaxed_in": "r²SCAN+rVV10", "starting_structure": "a calculated one from the Alexandria database"}, "values": {"mean_charges_e": {"Ag": 0.33, "Sb": 0.68, "Te": -0.35, "Se": -0.66}, "mean_basin_volumes_Å3": {"Ag": 22.0, "Sb": 25.0, "Te": 32.7, "Se": 29.5}}, "ground_state": {"method": "r²SCAN+rVV10", "program": "our DFT code", "energy_above_hull_meV_per_atom": 80, "magnetic_order": "none"}, "notes_on_the_results": {"notes": ["The remaining notes are on the crystal's structure and ground state.", "Another structure of this formula, one from the Materials Project in space group P4/mmm, lies 5 meV per atom below the crystal."]}, "run_times": {"this_property": ["Our DFT code, r²SCAN+rVV10 single point with Bader charges (4 atoms, 405 k-points): 27 s on 4 vCPUs (AMD EPYC)."]}}